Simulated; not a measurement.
{"formula": "MnPdS4", "space_group": "Imma", "property": "orbital make-up of the electronic states", "method": {"name": "r²SCAN, with Löwdin's projections of the states", "program": "our DFT code", "known_error": "In our tests on 61 crystals, our DFT code and VASP agreed within 0.05 eV on a centre and 1 point on a share nine times in ten, but another choice of orbitals often changes a share by 10 to 60% of itself, and typically moves a centre by 0.1 eV, or by 0.3 for an early metal's d and 0.7 for a metal's p."}, "notes": ["Our DFT code projects the states on free atoms' orbitals, made orthogonal by Löwdin's method, and our own script averages over energy, so counts and shares are approximate.", "A shell's centre is the mean energy of the middle 80% of its filled states, over all its element's atoms, and its marks are the means around their 10% and 90% points. Its count includes its share of the bonds, so a formally empty shell has one too.", "Energies are from the valence-band top, and states are counted down to −12 eV, or −17 for S 3p. A shell may have gaps between its marks, so its centre is a mean and needn't be a level. Weight in a distant band can pull a mark far out, and the centre too.", "The shares of the highest filled and the lowest empty state are means over any states that are degenerate with them. Those within 0.3 eV can differ, since a flatter band nearby can outweigh that state.", "The rest of the states lies in shells that aren't named, such as most elements' outer s, or in no orbital, as between the atoms. Most metals' empty p shells aren't projected on, so their neighbours' counts and shares take in part of that weight.", "The remaining notes are on the crystal's structure and ground state.", "r²SCAN can choose the wrong magnetic order, or give one to a crystal that really has none."], "caution": "The crystal's structure or ground state is in some doubt; see the notes after the results.", "values": {"filled_shells": {"Mn 3d": {"electrons_per_atom": 5.2, "centre_eV": -3.5, "lower_mark_eV": -5.1, "upper_mark_eV": -1.9}, "Pd 4d": {"electrons_per_atom": 8.5, "centre_eV": -4.21, "lower_mark_eV": -5.8, "upper_mark_eV": -2.0}, "S 3p": {"electrons_per_atom": 4.5, "centre_eV": -3.12, "lower_mark_eV": -5.6, "upper_mark_eV": -0.9}}, "shares_within_0.3_eV_of_the_valence_band_top_percent": {"S 3p": 94, "Mn 3d": 3, "Pd 4d": 2, "the rest": 2}, "shares_within_0.3_eV_of_the_conduction_band_bottom_percent": {"S 3p": 56, "Pd 4d": 29, "Mn 3d": 8, "the rest": 8}, "shares_of_the_highest_filled_state_percent": {"S 3p": 99, "the rest": 1}, "shares_of_the_lowest_empty_state_percent": {"S 3p": 54, "Pd 4d": 32, "Mn 3d": 5, "the rest": 9}}, "structure": {"cell": {"a": 6.765, "b": 7.076, "c": 9.72}, "sites": [["Mn", "4c", 0.25, 0.25, 0.25], ["Pd", "4a", 0, 0, 0], ["S", "8h", 0, 0.0206, 0.2462], ["S", "8i", 0.2374, 0.25, 0.0093]], "relaxed_in": "r²SCAN", "starting_structure": "a calculated one from the Alexandria database"}, "ground_state": {"method": "r²SCAN", "program": "our DFT code", "energy_above_hull_meV_per_atom": 65, "magnetic_order": "antiferromagnetic"}, "notes_on_the_results": {"notes": ["The remaining notes are on the crystal's structure and ground state.", "Calculated moments can open a gap as narrow as this crystal's in one that is really a metal, as r²SCAN's do in TaSe₂, though a real gap may also be wider."]}, "run_times": {"this_property": ["Our DFT code, r²SCAN single point with density of states (24 atoms, 60 k-points, 384-point k-mesh for the density of states, spin-polarised): 70 s on 16 vCPUs (AMD EPYC)."]}}